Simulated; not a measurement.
{"material": "amorphous Ta₅₀Hf₃₅Nb₁₅ oxide", "family": "amorphous high-κ oxides", "design": {"base": "Ta", "second": "Nb", "second_percent": 15, "third": "Hf", "third_percent": 35, "fourth": null, "fourth_percent": 0, "nitrogen": 0}, "nominal_atomic_percent": {"Hf": 10.53, "Nb": 4.51, "O": 69.92, "Ta": 15.04}, "method": "One cell of this glass, which learned potentials quenched from the melt and DFT then relaxed. One cell's values scatter about the glass's. Springs kept the hot anions from pairing. So fast a quench leaves more disorder than a real glass has, and the composition may really crystallise or unmix. VASP then calculated the cells in r²SCAN+rVV10 at one k-point, without spin. A cell counts as relaxed if no force is over 0.15 eV/Å. A learned potential proposes how the ions follow a strain or a field, and directions in which it slides are pinned. That can leave one cell's modulus a fifth too high. The moduli are Voigt's averages, an upper bound. Neighbours are counted within 1.32 times the cation's usual distance to its three nearest anions, and their means are over the cations. The mean bond length averages each kind of bond's median. The formation energy is from the elements' crystals and molecules, whose runs had their own cutoff and k-meshes, with no correction. The electrons' responses are plain r²SCAN's. The spectrum is of independent electrons on a finer mesh, with the empty bands raised by HSE06's shift. Tauc's line is fitted where α is 30,000 to 200,000 per cm, and no gap is given where it ends well below the cells' lowest transitions. The index is at 633 nm, from ε∞ in a finite field, with that spectrum's dispersion.", "check_against_measurements": {"summary": "Against measurements on dense films and bulk glasses of oxides and oxynitrides, this method's mean error, and its root-mean-square error in a change, were: density 1% low and 5% (45 cases); Young's modulus 18% low and 21% (29 cases); index 1% high and 3% (34 cases); dielectric constant κ 3% low and 37% (76 cases); Tauc gap 13% low and 23% (31 cases, and 1 with no value). Over amorphous materials of all sorts, they were 1% high and 2% for 50 bond lengths, and 1% high and 13% for 53 coordination numbers. No formation energy or thermal conductivity was compared.", "properties": {"density": {"bar": "met", "least_change_taken_as_resolved": "12%"}, "Young's modulus": {"bar": "missed, with an error in a change of 21% (23% among films), against a bar of 11% and 64% for predicting no change", "least_change_taken_as_resolved": "26%"}, "refractive index": {"bar": "missed, with an error in a change of 4.1% among films, against a bar of 3.5% and 19% for predicting no change", "least_change_taken_as_resolved": "7%"}, "dielectric constant κ": {"bar": "missed, with an error in a change of 37% (45% among films), against a bar of 15% and 90% for predicting no change", "least_change_taken_as_resolved": "57%"}, "Tauc gap": {"bar": "missed, with an error in a change of 23%, against a bar of 9% and 39% for predicting no change", "least_change_taken_as_resolved": "26%"}, "mean bond length": {"bar": "missed, with an error in a change of 2.7% among films, against a bar of 2% and 22% for predicting no change", "least_change_taken_as_resolved": "4%"}, "mean coordination number": {"bar": "missed, with an error in a change of 13% (15% among films), against a bar of 10% and 69% for predicting no change", "least_change_taken_as_resolved": "17%"}}}, "atoms_in_the_cell": {"Hf": 11, "Nb": 4, "O": 72, "Ta": 16}, "density_g_per_cm3": 8.012, "youngs_modulus_gpa": 133.061, "mean_coordination": 6.194, "mean_bond_length_angstrom": 2.042, "formation_energy_ev_per_atom": -3.235, "bulk_modulus_gpa": 110.525, "shear_modulus_gpa": 51.203, "failures": [], "structure_from_the_learned_potential": {"cubic_cell_side_angstrom": 11.082, "positions_angstrom": {"Hf": [[6.388, 4.705, 0.825], [4.932, 7.375, 6.1], [2.882, 3.43, 7.962], [9.913, 4.037, 1.506], [2.527, 4.233, 0.683], [6.335, 4.912, 8.061], [2.722, 9.115, 0.197], [10.953, 0.331, 0.563], [6.916, 5.539, 3.99], [2.763, 7.096, 2.905], [3.105, 6.351, 8.714]], "Nb": [[7.755, 1.7, 0.471], [10.834, 9.7, 6.323], [10.535, 1.742, 8.216], [8.84, 7.072, 1.238]], "O": [[9.53, 9.633, 8.879], [1.119, 7.337, 4.187], [0.698, 4.204, 5.397], [8.058, 5.419, 2.177], [4.232, 0.656, 6.532], [4.593, 9.161, 7.074], [5.788, 2.753, 0.287], [7.664, 3.644, 4.664], [8.776, 6.044, 4.802], [1.748, 5.131, 7.566], [9.5, 5.403, 10.965], [7.0, 0.726, 5.095], [1.625, 10.495, 6.049], [7.72, 4.028, 9.29], [5.198, 2.348, 4.103], [10.706, 9.42, 4.482], [3.277, 5.864, 1.45], [0.799, 9.719, 10.485], [5.122, 6.903, 8.151], [2.998, 2.201, 0.313], [9.128, 8.597, 6.451], [0.728, 1.713, 1.832], [5.084, 5.287, 5.003], [5.576, 4.555, 2.64], [10.463, 6.545, 2.131], [2.434, 1.089, 4.029], [10.348, 0.292, 6.831], [2.931, 6.983, 6.665], [10.728, 10.034, 1.941], [9.558, 2.607, 6.156], [8.008, 3.575, 0.726], [10.689, 6.282, 6.08], [2.793, 4.593, 9.78], [3.883, 10.629, 10.489], [8.905, 8.399, 2.493], [7.42, 1.418, 2.25], [1.487, 1.936, 7.282], [6.949, 10.738, 7.572], [4.368, 4.657, 7.7], [0.557, 8.637, 7.63], [4.033, 8.618, 1.901], [8.765, 1.313, 8.637], [6.238, 8.832, 5.222], [4.202, 7.806, 10.319], [6.529, 0.673, 10.29], [2.659, 5.404, 4.242], [9.761, 7.974, 10.91], [6.942, 6.875, 0.424], [6.502, 10.122, 2.45], [6.86, 9.066, 9.742], [4.554, 0.891, 1.831], [0.657, 4.313, 0.866], [1.482, 8.2, 1.759], [3.042, 3.316, 2.6], [1.678, 7.443, 9.766], [2.151, 10.773, 1.31], [6.519, 3.034, 7.118], [6.822, 6.384, 6.24], [10.009, 3.867, 3.482], [4.064, 2.068, 8.984], [6.373, 7.259, 3.145], [10.049, 6.728, 8.496], [0.235, 1.073, 9.68], [5.615, 5.357, 10.057], [7.619, 6.56, 8.603], [8.83, 0.014, 11.004], [8.838, 4.827, 7.078], [3.976, 7.873, 4.346], [3.234, 3.108, 5.772], [10.56, 3.602, 8.789], [9.719, 2.084, 0.713], [4.81, 10.579, 4.272]], "Ta": [[2.501, 1.34, 2.136], [5.996, 7.4, 9.888], [7.663, 2.317, 5.911], [8.733, 6.813, 6.744], [1.468, 5.979, 5.726], [11.008, 8.322, 9.468], [2.52, 1.003, 5.907], [4.573, 1.303, 10.571], [9.918, 4.405, 5.261], [5.641, 10.408, 6.241], [5.836, 0.773, 3.189], [5.414, 8.833, 3.244], [7.974, 10.582, 9.262], [9.311, 4.982, 9.141], [4.048, 3.881, 4.193], [10.895, 8.412, 2.859]]}}, "structure_relaxed_by_dft": {"cubic_cell_side_angstrom": 10.977, "positions_angstrom": {"Hf": [[6.069, 4.813, 0.968], [4.963, 7.261, 5.967], [2.676, 3.465, 7.857], [9.75, 4.1, 1.456], [2.531, 4.103, 0.678], [6.229, 4.82, 7.954], [2.755, 8.978, 0.177], [10.579, 0.287, 0.485], [6.917, 5.299, 4.137], [2.91, 6.909, 2.758], [3.102, 6.331, 8.612]], "Nb": [[7.516, 1.945, 0.383], [10.73, 9.444, 6.242], [10.51, 1.69, 8.035], [8.662, 7.045, 1.296]], "O": [[9.399, 9.643, 8.99], [1.271, 7.324, 4.0], [0.468, 4.496, 5.302], [7.932, 5.323, 2.218], [4.174, 0.611, 6.402], [4.662, 9.045, 7.021], [5.523, 2.901, 0.266], [7.62, 3.525, 5.058], [8.898, 5.885, 4.777], [1.636, 5.208, 7.469], [9.438, 5.465, 10.843], [6.94, 0.749, 4.986], [1.624, 10.3, 5.969], [7.809, 3.94, 8.944], [4.933, 2.152, 4.168], [10.624, 9.256, 4.394], [3.724, 5.578, 1.379], [0.857, 9.71, 10.535], [5.156, 6.774, 7.991], [2.817, 2.104, 0.276], [8.876, 8.661, 6.525], [0.705, 1.473, 1.626], [5.03, 5.214, 5.107], [5.575, 4.299, 2.875], [10.308, 6.407, 2.17], [2.168, 1.102, 4.0], [10.218, 0.155, 6.755], [2.955, 6.989, 6.589], [10.685, 9.865, 1.867], [9.502, 2.458, 6.234], [7.759, 3.798, 0.508], [10.824, 7.086, 6.089], [2.666, 4.599, 9.695], [3.822, 10.537, 10.338], [8.831, 8.3, 2.592], [7.27, 1.646, 2.178], [1.353, 1.87, 7.188], [6.901, 10.968, 7.334], [4.236, 4.616, 7.689], [0.626, 8.858, 7.821], [4.176, 8.342, 1.757], [8.546, 1.404, 8.315], [6.256, 8.715, 5.116], [4.189, 7.699, 10.084], [6.372, 0.871, 10.053], [2.66, 5.346, 4.157], [9.615, 8.016, 10.954], [6.782, 6.914, 0.466], [6.533, 10.052, 2.395], [6.711, 9.071, 9.42], [4.564, 0.976, 1.753], [0.693, 4.336, 1.047], [1.56, 7.887, 1.591], [3.001, 3.207, 2.592], [1.688, 7.395, 9.766], [2.476, 10.391, 1.644], [6.282, 2.869, 7.155], [6.902, 6.238, 6.159], [9.802, 3.474, 3.344], [3.826, 2.054, 8.829], [6.355, 7.037, 3.197], [10.03, 6.783, 8.506], [0.084, 0.937, 9.551], [5.671, 5.297, 9.916], [7.632, 6.473, 8.496], [8.518, 0.147, 10.913], [9.311, 4.924, 7.0], [3.992, 7.785, 4.232], [3.07, 3.081, 5.776], [10.592, 3.483, 8.809], [9.5, 2.225, 0.588], [4.754, 10.397, 4.15]], "Ta": [[2.469, 1.181, 2.12], [6.02, 7.329, 9.698], [7.6, 1.87, 6.428], [8.802, 6.803, 6.683], [1.419, 6.116, 5.642], [10.949, 8.296, 9.501], [2.444, 0.944, 5.826], [4.43, 1.327, 10.406], [9.621, 4.058, 5.096], [5.57, 10.301, 6.063], [5.823, 0.802, 3.153], [5.484, 8.686, 3.141], [7.842, 10.593, 9.146], [9.367, 4.942, 9.024], [3.977, 3.812, 4.183], [10.889, 8.244, 2.773]]}}, "run_times": ["melt and quench on the learned potential PET-MAD-S 1.6 (with VASP's single points, to correct its pressure), 6 runs (100 to 103 atoms): 8,158 to 10,498 s each on 4 vCPUs (AMD EPYC).", "r²SCAN+rVV10 relaxation in VASP, 6 runs (100 to 103 atoms): 581 to 3,991 s each on 16 vCPUs (AMD EPYC, Intel Xeon).", "r²SCAN response to a field in VASP, 4 runs (100 to 103 atoms): 1,042 to 2,178 s each on 16 vCPUs (AMD EPYC, Intel Xeon).", "r²SCAN+rVV10 force constants in VASP, 4 runs (100 to 103 atoms): 520 to 945 s each on 16 vCPUs (AMD EPYC, Intel Xeon).", "r²SCAN+rVV10 elastic constants in VASP, 6 runs (100 to 103 atoms): 823 to 2,388 s each on 16 vCPUs (AMD EPYC).", "HSE06 levels in VASP, 4 runs (100 to 103 atoms): 221 to 449 s each on 16 vCPUs (AMD EPYC).", "r²SCAN optical spectrum in VASP, 4 runs (100 to 103 atoms): 493 to 650 s each on 16 vCPUs (AMD EPYC, Intel Xeon)."]}